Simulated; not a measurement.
{"formula": "Sc2Au4Al3", "space_group": "Cmce", "property": "Bader charges", "method": {"name": "r²SCAN, with Bader's analysis of the density", "program": "our DFT code", "known_error": "In our tests on over 100 crystals, our DFT code's and VASP's mean charges of an element differed by 0.01 e in the median, and by about 0.3 e at most, in perchlorates, where our DFT code's match a calculation with all the electrons."}, "notes": ["Sites are numbered by element in the order of the structure's list, and are given only where an element's atoms differ by 0.05 e or more.", "A Bader charge is not an oxidation state: in a salt it's usually smaller, and in an alloy it also counts how the atoms share the space.", "Our own script averages the atoms' charges, and gives any maximum of the density on a bond between two like atoms of a non-metal or metalloid to those atoms.", "Electrons between the atoms, as in an electride, count as an atom's unless the density has a maximum there.", "The values leave out spin–orbit coupling."], "structure": {"cell": {"a": 5.641, "b": 15.358, "c": 7.427}, "sites": [["Sc", "8f", 0, 0.1008, 0.3982], ["Au", "8e", 0.25, 0.4378, 0.25], ["Au", "8f", 0, 0.1738, 0.0279], ["Al", "4a", 0, 0, 0], ["Al", "8e", 0.25, 0.2648, 0.25]], "relaxed_in": "r²SCAN", "starting_structure": "a calculated one from the Alexandria database"}, "values": {"mean_charges_e": {"Sc": 1.65, "Au": -2.14, "Al": 1.75}, "charges_of_unlike_sites_e": {"Au1": -1.77, "Au2": -2.5, "Al1": 1.91, "Al2": 1.67}, "mean_basin_volumes_Å3": {"Sc": 11.8, "Au": 28.6, "Al": 7.6}}, "ground_state": {"method": "r²SCAN", "program": "our DFT code", "energy_above_hull_meV_per_atom": 46, "magnetic_order": "none"}, "run_times": {"this_property": ["Our DFT code, r²SCAN single point with Bader charges (18 atoms, 320 k-points): 23 s on 16 vCPUs (AMD EPYC)."]}}